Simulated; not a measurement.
{"formula": "CaY5Bi6", "space_group": "C2/m", "property": "optical response and colour of a metal", "method": {"name": "r²SCAN+rVV10", "program": "dft", "known_error": "In our tests on 21 metals, its reflectance near 633 nm missed the measured one by 4 percentage points in the median, but by 19 to 28 in copper, TiN and AuAl₂, and in an earlier test by 38 in VN."}, "notes": ["The spectrum is that of independent particles, without local fields or spin–orbit coupling. The free electrons' damping isn't calculated, but taken as 0.1 eV. The transitions between bands are smeared by 0.1 eV, and their lifetimes, which would smooth peaks and dips, are left out.", "A reflectance is a flat surface's at normal incidence, and the colour is that of its mirror reflection in daylight. They and ε are means over polarisations. The film is free-standing and has that mean ε, and the sunlight is AM1.5G. The sphere is far smaller than the wavelength, and a value for a range is a mean over photon energy. The dip is the lowest clear local minimum from 390 to 750 nm, and its place is only rough.", "The lowest plasmon is taken as the first energy at which ε₁ rises through zero with an ε₂ under 2, or under 5 if that zero is sharp. The strongest peak of energy loss can lie far higher. Over 8 eV ε₁ often grazes zero, so the plasmon can be many eV wide, and another zero could have counted. Its energy hasn't been tested against measurement."], "structure": {"cell": {"a": 7.738, "b": 13.394, "c": 7.734, "beta": 109.41}, "sites": [["Ca", "2a", 0, 0, 0], ["Y", "2d", 0, 0.5, 0.5], ["Y", "4g", 0, 0.3327, 0], ["Y", "4h", 0, 0.1651, 0.5], ["Bi", "4i", 0.2536, 0, 0.7488], ["Bi", "8j", 0.2471, 0.3314, 0.7478]], "relaxed_in": "r²SCAN+rVV10", "starting_structure": "a calculated one from the Alexandria database"}, "values": {"unscreened_plasma_energy_of_free_electrons_eV": 2.73, "polarisation_of_plasmon_and_onset": "none, as they are those of the mean ε", "lowest_plasmon_eV": 14.51, "interband_onset_eV": 0.44, "reflectance_percent": {"450 nm": 36, "550 nm": 34, "633 nm": 35, "650 nm": 35}, "permittivity_at_633_nm": {"ε1": 6.1, "ε2": 9.4}, "dip_in_reflectance": {"wavelength_nm": 570, "reflectance_percent": 34}, "interband_ε2": {"0.5 eV": 2.9, "0.75 eV": 13, "1 eV": 16, "1.25 eV": 15, "1.5 eV": 12, "2 eV": 9.2, "3 eV": 11, "5 eV": 8.6}, "colour_CIELAB": {"L*": 65, "a*": 1, "b*": -3, "C*": 3}, "sunlight_absorbed_by_an_opaque_piece_percent": 61, "daylight_through_a_10_nm_film_percent": 42, "width_of_hyperbolic_range_eV": 0.0, "absorption_of_a_small_sphere_in_water_um2_per_um3": {"400 to 700 nm": 12, "700 to 1350 nm": 7.0}, "mean_interband_ε2_from_800_to_2500_nm": 13}, "ground_state": {"method": "r²SCAN+rVV10", "program": "dft", "energy_above_hull_meV_per_atom": 14, "magnetic_order": "none"}, "notes_on_the_results": {"notes": ["The mean ε₁ first rises through zero at 0.52 eV, but with an ε₂ of 8.8 that is too damped to count as a plasmon. The lowest zero that is sharp, or has little loss, is the plasmon at 14.51 eV.", "Up to 8 eV, the mean ε₂ of the transitions between bands has local peaks of 16 at 1.0 eV and 12 at 4.4 eV. It first reaches 1 at 0.44 eV. A clear window, in which it stays under 1 just above the plasmon, is looked for only where the plasmon lies under 5 eV.", "The absorption of a small sphere of it in water has no strong, clear peak between 0.5 and 5 eV, but rises to 58 μm² per μm³ by 5 eV. The sphere's plasmon needs ε₁ near −3.5 and a small ε₂."]}, "run_times": {"this_property": ["r²SCAN+rVV10 single point with independent-particle optics (12 atoms, 192 k-points, 48-point k-mesh for the optics, 210 bands, k·p interpolation between the k-points): 55 s on 16 vCPUs (AMD EPYC)."]}}